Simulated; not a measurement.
{"material": "Au(111) on MgWO₄(010) (wolframite structure)", "family": "metal films on oxides and halides", "design": {"metal": "Au(111)", "substrate": "MgWO4(010)"}, "interface": "Au(111) on MgWO₄(010) (wolframite structure)", "metal_structure": "fcc", "model": "A clean film on a clean face, at 0 K. It is strained to a common cell with at least six of its atoms to a layer, and never to a smaller one or a multiple of that, even where the two lattices match, so it usually meets the face at many different sites. The work of adhesion is the work to part them, or twice the metal's surface energy if that is less. The contact angle follows from it by the Young–Dupré equation.", "method": "r²SCAN+rVV10 with PAW at 450 eV, in the DFT code. The learned potential PET-MAD searched for the face's reconstruction and the film's placing, and DFT relaxed the lowest that it found, with the ceramic's lower half held and the film's outer layers rigid. There is no dipole correction. Each material's crystal and surface energy, and an insulator's band edges, were calculated once beforehand, and aren't among this design's timed runs.", "check_against_measurements": {"summary": "The work of adhesion was compared with published wetting, mostly read at second hand (Harding 1970, Ogino 1973, Li 1992, Gladkikh 2015, and others). Nearly all is of liquid drops, whose works were divided by 0.78, the median ratio of the liquids' measured tensions to the calculated surface energies. On 46 pairs, changes were 0.73 J/m² off, against 0.84 for predicting none, but changes of substrate alone were no better than predicting none, and Fe, Co and Ni on silica came out about 1 J/m² too low. So the least change is supported only for a change of metal. A single contact angle, fitted to all pairs, does better, at 0.60. Pairs that reacted in the laboratory were left out, though some are allowed here, such as Ti on MgO. The angle was not scored, and the height and the barrier are unchecked. Three pairs that were found later, on Y₂O₃ and BaTiO₃, were missed by 0.4 to 0.6 J/m², and leave those figures nearly as they are. Only 16 of the listed crystals were compared, so the rest are unchecked, as are films of Sb, Bi and compounds.", "properties": {"work of adhesion": {"bar": "missed, with an error in a change of 0.73 J/m² where at most 0.45 was allowed, and 73% of signs right where 80% were needed", "least_change_taken_as_resolved": "0.8 J/m²"}}, "failed": {"a work of adhesion's change between two substrates": "an error in a change of 0.68 J/m², against a bar of 0.45 and 0.60 for predicting no change"}}, "known_limit": "The work to part is the strained film's, while the metal's surface energy is the unstrained one. The contact angle, the cap on the work of adhesion and any interface energy therefore mix the two, and may be biased where the strain changes the film's area by over 5%, as it does in this cell. The size of that bias wasn't calculated.", "warnings": ["There is no Hubbard U, and no spin unless the metal is a magnet, so electrons that pass to the oxide's cations are poorly described."], "work_of_adhesion_J_per_m2": 0.52, "work_to_part_J_per_m2": 0.52, "work_to_part_before_sides_relax_J_per_m2": 0.54, "work_to_part_by_PET_MAD_J_per_m2": 0.06, "given_back_as_sides_relax_J_per_m2": {"film": 0.0, "ceramic": 0.02}, "contact_angle_degrees": 125, "metal_surface_energy_J_per_m2": 1.22, "ceramic_surface_energy_mean_of_both_faces_J_per_m2": 0.84, "first_layer_above_highest_ceramic_atom_angstrom": 2.72, "first_layer_to_nearest_ceramic_atom": {"Au–O": {"least_angstrom": 2.81, "mean_angstrom": 3.1, "film_atoms": 10, "film_atoms_near_the_least": 7, "near_means_within_angstrom": 0.35}, "Au–Mg": {"least_angstrom": 3.18, "mean_angstrom": 3.76, "film_atoms": 10, "film_atoms_near_the_least": 3, "near_means_within_angstrom": 0.35}, "Au–W": {"least_angstrom": 3.88, "mean_angstrom": 4.33, "film_atoms": 10, "film_atoms_near_the_least": 4, "near_means_within_angstrom": 0.35}}, "in_the_top_angstrom_of_a_cell_of_the_bare_face": "2 O and 1 Mg", "area_angstrom2": 68.8, "film_principal_strains": [-0.0209, -0.0351], "angle_as_laid_between_film_shortest_in_plane_bond_and_face_shortest_repeat_degrees": 0.0, "k_mesh": [5, 2, 1], "electron_barrier_with_HSE06_edges_eV": 1.91, "ceramic_HSE06_gap_on_its_mesh_eV": 4.88, "barrier_range_over_the_middle_atoms_eV": 0.13, "barrier_definition": "The bulk's HSE06 conduction edge, lined up on the electrostatic potential at the slab's middle atoms, less the slab's r²SCAN+rVV10 Fermi level. The range is the span of those atoms' line-ups. That span is between single sites of a thin, relaxed slab, and isn't the mean's error. In 173 test designs the innermost atoms alone moved the mean by at most about 0.25 eV.", "bulk_HSE06_and_r2SCAN_edges_seconds_on_16_CPUs": 31, "crystals": ["MgWO₄ is indexed in P2/c, with a = 4.668 Å, b = 5.663 Å, c = 4.911 Å, β = 90.5°, as DFT relaxed it. It started from the Crystallography Open Database's entry 9013903, which PET-MAD relaxed first."], "structure_relaxed_by_PET_MAD": {"cell_angstrom": [[-4.911, 0.0, 0.0], [0.115, -14.005, 0.0], [0.0, 0.0, 31.445]], "elements": ["O", "O", "O", "O", "O", "O", "Mg", "Mg", "Mg", "W", "W", "W", "O", "O", "O", "O", "O", "O", "O", "O", "O", "O", "O", "O", "W", "W", "W", "Mg", "Mg", "Mg", "O", "O", "O", "O", "O", "O", "O", "O", "O", "O", "O", "O", "Mg", "Mg", "Mg", "W", "W", "W", "O", "O", "O", "O", "O", "O", "O", "O", "O", "O", "O", "O", "W", "W", "W", "Mg", "Mg", "Mg", "O", "O", "O", "O", "O", "O", "Au", "Au", "Au", "Au", "Au", "Au", "Au", "Au", "Au", "Au", "Au", "Au", "Au", "Au", "Au", "Au", "Au", "Au", "Au", "Au", "Au", "Au", "Au", "Au", "Au", "Au", "Au", "Au", "Au", "Au", "Au", "Au", "Au", "Au", "Au", "Au", "Au", "Au", "Au", "Au"], "positions_angstrom": [[-2.027, -8.118, 5.506], [-2.065, -3.45, 5.506], [-1.988, -12.786, 5.506], [-0.29, -5.864, 5.5], [-0.328, -1.196, 5.5], [-0.251, -10.532, 5.5], [-3.593, -9.325, 6.029], [-3.632, -4.656, 6.029], [-3.555, -13.993, 6.029], [-1.159, -6.986, 6.571], [-1.197, -2.318, 6.571], [-1.121, -11.654, 6.571], [-4.56, -8.025, 7.076], [-4.599, -3.357, 7.076], [-4.522, -12.694, 7.076], [-2.674, -5.964, 7.076], [-2.712, -1.295, 7.076], [-2.636, -10.632, 7.076], [-0.244, -5.981, 8.261], [-0.282, -1.312, 8.261], [-0.205, -10.649, 8.261], [-2.093, -8.019, 8.265], [-2.131, -3.351, 8.265], [-2.054, -12.688, 8.265], [-3.622, -7.005, 8.715], [-3.661, -2.337, 8.715], [-3.584, -11.674, 8.715], [-1.151, -9.337, 9.537], [-1.189, -4.668, 9.537], [-1.228, 0.0, 9.537], [-2.893, -5.802, 9.818], [-2.931, -1.134, 9.818], [-2.855, -10.47, 9.818], [-4.358, -8.203, 9.818], [-4.396, -3.535, 9.818], [-4.32, -12.871, 9.818], [-1.907, -8.202, 11.198], [-1.944, -3.534, 11.198], [-1.867, -12.872, 11.195], [-0.435, -5.806, 11.197], [-0.472, -1.138, 11.198], [-0.396, -10.474, 11.196], [-3.606, -9.34, 11.484], [-3.644, -4.672, 11.484], [-3.681, -0.005, 11.484], [-1.171, -7.003, 12.301], [-1.206, -2.338, 12.302], [-1.13, -11.675, 12.298], [-4.554, -8.024, 12.759], [-4.588, -3.355, 12.758], [-4.512, -12.692, 12.754], [-2.7, -5.984, 12.76], [-2.733, -1.316, 12.761], [-2.658, -10.653, 12.757], [-0.234, -5.975, 13.955], [-0.266, -1.305, 13.956], [-0.191, -10.642, 13.952], [-2.111, -8.035, 13.958], [-2.142, -3.366, 13.959], [-2.065, -12.702, 13.954], [-3.628, -7.004, 14.443], [-3.659, -2.333, 14.444], [-3.583, -11.67, 14.438], [-1.15, -9.341, 15.03], [-1.187, -4.672, 15.039], [-1.225, -0.002, 15.036], [-2.77, -5.875, 15.524], [-2.798, -1.208, 15.528], [-2.726, -10.542, 15.522], [-4.489, -8.132, 15.524], [-4.518, -3.464, 15.52], [-4.44, -12.804, 15.514], [-8.235, -8.988, 18.473], [-5.795, -7.588, 18.468], [-8.213, -11.789, 18.502], [-5.768, -10.384, 18.468], [-8.192, -14.589, 18.473], [-5.752, -13.192, 18.441], [-8.168, -17.392, 18.501], [-5.724, -15.988, 18.481], [-8.149, -20.192, 18.487], [-5.705, -18.792, 18.429], [-4.96, -8.973, 21.051], [-7.426, -7.572, 21.044], [-4.94, -11.775, 21.044], [-7.404, -10.373, 21.051], [-4.913, -14.574, 21.043], [-7.379, -13.176, 21.045], [-4.894, -17.378, 21.049], [-7.358, -15.975, 21.051], [-4.869, -20.175, 21.038], [-7.334, -18.777, 21.048], [-6.599, -8.962, 23.577], [-4.155, -7.562, 23.577], [-6.576, -11.763, 23.577], [-4.132, -10.363, 23.577], [-6.553, -14.564, 23.577], [-4.11, -13.164, 23.577], [-6.53, -17.365, 23.577], [-4.087, -15.964, 23.577], [-6.508, -20.166, 23.577], [-4.064, -18.766, 23.577], [-8.236, -8.962, 25.945], [-5.792, -7.562, 25.945], [-8.213, -11.763, 25.945], [-5.769, -10.363, 25.945], [-8.19, -14.564, 25.945], [-5.746, -13.164, 25.945], [-8.167, -17.365, 25.945], [-5.724, -15.964, 25.945], [-8.144, -20.166, 25.945], [-5.701, -18.766, 25.945]]}, "structure_relaxed_by_DFT": {"cell_angstrom": [[-4.911, 0.0, 0.0], [0.115, -14.005, 0.0], [0.0, 0.0, 31.445]], "elements": ["O", "O", "O", "O", "O", "O", "Mg", "Mg", "Mg", "W", "W", "W", "O", "O", "O", "O", "O", "O", "O", "O", "O", "O", "O", "O", "W", "W", "W", "Mg", "Mg", "Mg", "O", "O", "O", "O", "O", "O", "O", "O", "O", "O", "O", "O", "Mg", "Mg", "Mg", "W", "W", "W", "O", "O", "O", "O", "O", "O", "O", "O", "O", "O", "O", "O", "W", "W", "W", "Mg", "Mg", "Mg", "O", "O", "O", "O", "O", "O", "Au", "Au", "Au", "Au", "Au", "Au", "Au", "Au", "Au", "Au", "Au", "Au", "Au", "Au", "Au", "Au", "Au", "Au", "Au", "Au", "Au", "Au", "Au", "Au", "Au", "Au", "Au", "Au", "Au", "Au", "Au", "Au", "Au", "Au", "Au", "Au", "Au", "Au", "Au", "Au"], "positions_angstrom": [[-2.027, -8.118, 5.506], [-2.065, -3.45, 5.506], [-1.988, -12.786, 5.506], [-0.29, -5.864, 5.5], [-0.328, -1.196, 5.5], [-0.251, -10.532, 5.5], [-3.593, -9.325, 6.029], [-3.632, -4.656, 6.029], [-3.555, -13.993, 6.029], [-1.159, -6.986, 6.571], [-1.197, -2.318, 6.571], [-1.121, -11.654, 6.571], [-4.56, -8.025, 7.076], [-4.599, -3.357, 7.076], [-4.522, -12.694, 7.076], [-2.674, -5.964, 7.076], [-2.712, -1.295, 7.076], [-2.636, -10.632, 7.076], [-0.244, -5.981, 8.261], [-0.282, -1.312, 8.261], [-0.205, -10.649, 8.261], [-2.093, -8.019, 8.265], [-2.131, -3.351, 8.265], [-2.054, -12.688, 8.265], [-3.622, -7.005, 8.715], [-3.661, -2.337, 8.715], [-3.584, -11.674, 8.715], [-1.151, -9.337, 9.537], [-1.189, -4.668, 9.537], [-1.228, 0.0, 9.537], [-2.893, -5.802, 9.818], [-2.931, -1.134, 9.818], [-2.855, -10.47, 9.818], [-4.358, -8.203, 9.818], [-4.396, -3.535, 9.818], [-4.32, -12.871, 9.818], [-1.907, -8.198, 11.204], [-1.942, -3.534, 11.206], [-1.867, -12.871, 11.198], [-0.44, -5.805, 11.204], [-0.475, -1.14, 11.202], [-0.401, -10.473, 11.196], [-3.609, -9.336, 11.491], [-3.645, -4.67, 11.494], [-3.682, -0.003, 11.492], [-1.174, -7.001, 12.312], [-1.206, -2.337, 12.312], [-1.134, -11.671, 12.303], [-4.547, -8.016, 12.752], [-4.578, -3.349, 12.756], [-4.507, -12.685, 12.745], [-2.712, -5.99, 12.758], [-2.744, -1.323, 12.756], [-2.673, -10.658, 12.746], [-0.246, -5.972, 13.965], [-0.276, -1.302, 13.958], [-0.206, -10.638, 13.95], [-2.106, -8.04, 13.96], [-2.136, -3.368, 13.967], [-2.066, -12.706, 13.95], [-3.632, -7.01, 14.432], [-3.661, -2.333, 14.433], [-3.591, -11.673, 14.422], [-1.157, -9.346, 15.074], [-1.193, -4.673, 15.093], [-1.231, 0.0, 15.068], [-2.794, -5.88, 15.525], [-2.824, -1.193, 15.518], [-2.751, -10.539, 15.506], [-4.476, -8.147, 15.51], [-4.502, -3.466, 15.517], [-4.435, -12.808, 15.501], [-8.267, -8.993, 18.242], [-5.834, -7.592, 18.223], [-8.246, -11.794, 18.291], [-5.795, -10.389, 18.238], [-8.233, -14.594, 18.232], [-5.792, -13.196, 18.241], [-8.194, -17.398, 18.265], [-5.756, -15.993, 18.229], [-8.184, -20.194, 18.257], [-5.735, -18.796, 18.261], [-4.962, -8.978, 20.732], [-7.428, -7.579, 20.727], [-4.944, -11.779, 20.736], [-7.408, -10.377, 20.741], [-4.914, -14.583, 20.726], [-7.384, -13.184, 20.736], [-4.896, -17.379, 20.738], [-7.361, -15.982, 20.73], [-4.869, -20.186, 20.728], [-7.34, -18.782, 20.743], [-6.571, -8.959, 23.163], [-4.127, -7.558, 23.163], [-6.548, -11.76, 23.163], [-4.104, -10.359, 23.163], [-6.525, -14.56, 23.163], [-4.081, -13.16, 23.163], [-6.502, -17.362, 23.163], [-4.058, -15.961, 23.163], [-6.479, -20.162, 23.163], [-4.035, -18.762, 23.163], [-8.208, -8.959, 25.53], [-5.764, -7.558, 25.53], [-8.185, -11.76, 25.53], [-5.741, -10.359, 25.53], [-8.162, -14.561, 25.53], [-5.718, -13.16, 25.53], [-8.139, -17.362, 25.53], [-5.695, -15.961, 25.53], [-8.116, -20.162, 25.53], [-5.672, -18.762, 25.53]]}, "run_times": ["search of a film's placings with PET-MAD (112 atoms): 73 s on 16 vCPUs (AMD EPYC).", "r²SCAN+rVV10 relaxation of a slab, 5 runs (40 to 112 atoms): 29 to 384 s each on 16 vCPUs (AMD EPYC, Intel Xeon).", "r²SCAN+rVV10 levels of a slab (112 atoms): 206 s on 16 vCPUs (Intel Xeon)."]}